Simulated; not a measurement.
{"title": "SiH₄(g) + Cl* → H* + SiH₃Cl(g), at a surface Si atom on Cl-covered Si(001)-2×1, strained by −1.5% in its plane", "sort": "exchange with a surface group", "process": "epitaxy on Si from the vapour, or its doping, pretreatment or contamination", "equation": "SiH₄(g) + Cl* → H* + SiH₃Cl(g)", "surface": "Cl-covered Si(001)-2×1, strained by −1.5% in its plane: rows of dimers, eight to a cell. Each dangling bond bears Cl. The site is a surface Si atom. In the equation, * marks a group on the surface.", "molecules": ["silane"], "series": [{"series": "exchange with a surface group, as the strain changes (reaction: SiH₄(g) + Cl* → H* + SiH₃Cl(g); crystal: Si; face: (001)-2×1; cover of the other sites: Cl; at a surface Si atom)", "what_changes": "the strain", "here": "strained by −1.5% in its plane"}, {"series": "exchange with a surface group, as the reaction changes (crystal: Si; face: (001)-2×1; cover of the other sites: Cl; strain: strained by −1.5% in its plane; at a surface Si atom)", "what_changes": "the reaction", "here": "SiH₄(g) + Cl* → H* + SiH₃Cl(g)"}], "method": {"slab": "The slab has 7 atomic layers, and was built, before its strain, at the bulk's r²SCAN+rVV10 lattice constants. Its lowest two layers are held, as is the underside's ending of H. The top's reconstruction and cover were chosen, and weren't tested against others. For this record DFT relaxed all but the 64 held atoms of the slab's 160 (Si₁₁₂H₃₂Cl₁₆), in a periodic cell of 15.14 by 15.14 Å at 90° (2.29 nm²) that is 27.5 Å high.", "dft": "Plane-wave PAW DFT in our DFT code, with a cutoff of 510 eV (around which the plane waves fade out), the single k-point (0.25, 0.25), Gaussian smearing of 0.02 eV and a dipole correction. Each gas is one molecule in a box, at the same cutoff. Structures were converged on r²SCAN+rVV10's own forces, to 0.03 eV/Å unless a doubt says otherwise, by our optimiser, in which a learned potential only chooses the next point. Each energy is then a single point with a search for lower electronic states, magnetic ones included. The values in HSE06-D3(BJ), rev-vdW-DF2, RPBE and ωB97M-V are such single points on r²SCAN+rVV10's structures, and not those methods' own minima or saddles. RPBE has no dispersion term, so can put a state that dispersion binds, as it does a large adsorbed molecule, far too high.", "search": "Paths were searched with the potential PET-MAD (PET-MAD-S 1.6, learned from r²SCAN without spin), with D3(BJ) added. From 1 choice of reacting atoms it relaxed 112 poses with the bonds half made, tried to climb from 16 of them to saddles, and drove the bonds from 10 other starts, and found 11 paths, repeats included. 2 of the lowest paths were then tried in DFT. The record gives one that runs downhill from the gas if there is one, and otherwise the lowest, preferring those without side reactions. Each saddle has a negative curvature in DFT, and was followed down on both sides. A lower path, or another reaction altogether, may exist. Any barrier between the gas and the path's start wasn't searched for in DFT.", "clusters": "A value “on a cluster” is the slab's in ωB97M-V, plus the named method's less ωB97M-V's on H13ClSi5, which is cut from each structure around the reacting atoms, with H on its 9 cut bonds. A gas is its own cluster. Those runs are our DFT code's, all-electron and scalar-relativistic, with the functionals in x2c-TZVPPall with added diffuse functions, and with no counterpoise correction. CCSD(T) is on restricted Hartree–Fock orbitals, with a frozen core and frozen natural orbitals, in x2c-TZVPPall, and MP2 adds the step to x2c-QZVPPall with diffuse functions, without extrapolating. Whatever the cluster leaves out, such as most of a molecule's binding by dispersion, stays the hybrid's. As a test of the cut, the change from r²SCAN+rVV10 to ωB97M-V in the barrier differs by 0.08 eV between cluster and slab, or 5% of that value.", "zero_point_terms": "They are harmonic, from the vibrations of 10 atoms at and around the reacting bonds, with all the others held. Each is for r²SCAN+rVV10's own states, and needn't suit a method whose value is between others.", "warnings": "The optimiser's points go through the program's interface for dynamics, which can warn of a trajectory's energy whenever the search jumps to an unrelated structure. A real change of electronic state at a given structure shows against its single point, and is then listed as a doubt."}, "known_errors": ["This sort of step hasn't been checked against measurements. Where 17 of our saddles' energies from the gas were set against experiments, mostly for small molecules on silicon and metals, r²SCAN+rVV10 was off by 0.38 eV on average (70% of their mean size), and too low in 16. On the same structures the error was 0.30 eV (55%) in rev-vdW-DF2, 0.28 eV (51%) in RPBE.", "In 94 random steps of this kind, a second search with two to four times the tries found a path more than 0.1 eV lower, or one with no barrier, in 6, where barriers averaged 1.0 eV. Six slower ones hadn't ended, and neither search can find a mechanism that wasn't among its routes.", "On our structures, mostly of non-metals, VASP's single points repeated 133 of r²SCAN+rVV10's barriers to 0.008 eV on average (1% of their mean size), and 159 reaction energies to 0.012 eV (1%). A finer k-mesh moved such values by under 0.01 eV on average (under 1%), and by 0.17 eV at most.", "Energies are electronic ones, extrapolated to no smearing, with no zero-point, thermal or entropy terms and no spin–orbit coupling. They hold for this slab and coverage, and the slab's size wasn't varied for this case."], "doubts": ["Some of these results are doubtful; see the notes after them."], "reacting_bonds": {"site_and_mechanism": "the two bonds swap partners", "bonds_to_form": ["H162–Si11", "Si161–Cl159"], "bonds_to_break": ["H162–Si161", "Si11–Cl159"]}, "outcome": "One saddle was found on the path.", "values": [{"quantity": "barrier", "definition": "The energy of the saddle less that of the path's start.", "eV": {"r²SCAN+rVV10": 1.62, "CCSD(T) on a cluster": 1.78, "HSE06-D3(BJ)": 1.58, "rev-vdW-DF2": 1.55, "RPBE": 2.13, "ωB97M-V": 1.71}, "agreement": "The slab's 4 methods with dispersion span 0.16 eV, or 10% of r²SCAN+rVV10's value.", "zero_point_term_to_add_eV": {"r²SCAN+rVV10": 0.01}}, {"quantity": "saddle's energy from the gas", "definition": "The energy of the saddle less that of the reactants apart. It's negative where the saddle lies below the gas's level.", "eV": {"r²SCAN+rVV10": 1.49, "CCSD(T) on a cluster": 1.63, "HSE06-D3(BJ)": 1.4, "rev-vdW-DF2": 1.42, "RPBE": 2.19, "ωB97M-V": 1.56}, "agreement": "The slab's 4 methods with dispersion agree on the sign, and span 0.16 eV, or 11% of r²SCAN+rVV10's value. RPBE, without dispersion, has the same sign as r²SCAN+rVV10.", "zero_point_term_to_add_eV": {"r²SCAN+rVV10": 0.04}}, {"quantity": "reverse barrier", "definition": "The energy of the saddle less that of the path's end.", "eV": {"r²SCAN+rVV10": 1.32, "CCSD(T) on a cluster": 1.61, "HSE06-D3(BJ)": 1.3, "rev-vdW-DF2": 1.21, "RPBE": 1.25, "ωB97M-V": 1.54}, "agreement": "The slab's 4 methods with dispersion span 0.33 eV, or 25% of r²SCAN+rVV10's value.", "zero_point_term_to_add_eV": {"r²SCAN+rVV10": -0.03}}, {"quantity": "largest rise", "definition": "Each method's own largest rise from one state to a later one, between the reactants and the products, among the states that it calculated. In r²SCAN+rVV10 it's from the path's start to the saddle.", "eV": {"r²SCAN+rVV10": 1.62, "CCSD(T) on a cluster": 1.78, "HSE06-D3(BJ)": 1.58, "rev-vdW-DF2": 1.55, "RPBE": 2.19, "ωB97M-V": 1.71}, "agreement": "The slab's 4 methods with dispersion span 0.16 eV, or 10% of r²SCAN+rVV10's value.", "zero_point_term_to_add_eV": {"r²SCAN+rVV10": 0.01}}, {"quantity": "adsorption energy", "definition": "The energy of the path's start less that of the reactants apart. It's negative where the gas binds, before it reacts. Only places near the reacting sites were searched.", "eV": {"r²SCAN+rVV10": -0.13, "CCSD(T) on a cluster": -0.15, "HSE06-D3(BJ)": -0.18, "rev-vdW-DF2": -0.13, "RPBE": 0.06, "ωB97M-V": -0.15}, "agreement": "The slab's 4 methods with dispersion agree on the sign, and span 0.05 eV, or 38% of r²SCAN+rVV10's value. RPBE, without dispersion, has the opposite sign to r²SCAN+rVV10.", "zero_point_term_to_add_eV": {"r²SCAN+rVV10": 0.03}}, {"quantity": "reaction energy", "definition": "The energy of the products apart less that of the reactants apart. It's negative where the step releases energy. The surface after was relaxed from this path's end, and may not be in its lowest form.", "eV": {"r²SCAN+rVV10": -0.03, "CCSD(T) on a cluster": -0.04, "HSE06-D3(BJ)": 0.02, "rev-vdW-DF2": 0.0, "RPBE": -0.22, "ωB97M-V": -0.03}, "agreement": "The slab's 4 methods with dispersion lie on both sides of zero, and span 0.05 eV.", "zero_point_term_to_add_eV": {"r²SCAN+rVV10": 0.03}}, {"quantity": "reaction energy before anything leaves", "definition": "The energy of the path's end less that of the reactants apart.", "eV": {"r²SCAN+rVV10": 0.17, "CCSD(T) on a cluster": 0.02, "HSE06-D3(BJ)": 0.11, "rev-vdW-DF2": 0.2, "RPBE": 0.94, "ωB97M-V": 0.01}, "agreement": "The slab's 4 methods with dispersion agree on the sign, and span 0.19 eV, or 112% of r²SCAN+rVV10's value. RPBE, without dispersion, has the same sign as r²SCAN+rVV10.", "zero_point_term_to_add_eV": {"r²SCAN+rVV10": 0.07}}, {"quantity": "desorption energy of what leaves", "definition": "The energy of the products apart less that of the path's end. It includes the surface's relaxation afterwards, and no barrier to it was searched for.", "eV": {"r²SCAN+rVV10": -0.2, "CCSD(T) on a cluster": -0.06, "HSE06-D3(BJ)": -0.09, "rev-vdW-DF2": -0.21, "RPBE": -1.16, "ωB97M-V": -0.04}, "agreement": "The slab's 4 methods with dispersion agree on the sign, and span 0.17 eV, or 85% of r²SCAN+rVV10's value. RPBE, without dispersion, has the same sign as r²SCAN+rVV10.", "zero_point_term_to_add_eV": {"r²SCAN+rVV10": -0.04}}], "rate_constants": {"about": "log₁₀ of rates in s⁻¹ over one saddle at one site, by harmonic transition-state theory. Each takes its method's energies, and r²SCAN+rVV10's quantum vibrations of the atoms that the zero-point terms cover, with those under 50 cm⁻¹ raised to that. The spread is that of the methods with dispersion. It isn't the whole error, since tunnelling, other paths, anharmonic motion and the other atoms' entropy are left out. None is given where a barrier is too low for the theory, or from a molecule that the method binds by under 3kT. They haven't been checked against measurements, and aren't rates of growth or etching.", "tables": [{"of": "From the gas over the saddle. It's for a free site and an ideal gas at 1 Torr, and holds while adsorbed molecules mostly desorb again. None is given where they would mostly fill the site.", "rates": [{"celsius": 400, "log10_per_second": {"r²SCAN+rVV10": -8.8, "CCSD(T) on a cluster": -9.8, "HSE06-D3(BJ)": -8.1, "rev-vdW-DF2": -8.2, "RPBE": -14.0, "ωB97M-V": -9.3}, "spread_in_decades": 1.7}, {"celsius": 600, "log10_per_second": {"r²SCAN+rVV10": -6.0, "CCSD(T) on a cluster": -6.8, "HSE06-D3(BJ)": -5.5, "rev-vdW-DF2": -5.6, "RPBE": -10.1, "ωB97M-V": -6.4}, "spread_in_decades": 1.3}, {"celsius": 800, "log10_per_second": {"r²SCAN+rVV10": -4.3, "CCSD(T) on a cluster": -4.9, "HSE06-D3(BJ)": -3.9, "rev-vdW-DF2": -3.9, "RPBE": -7.6, "ωB97M-V": -4.6}, "spread_in_decades": 1.0}, {"celsius": 1000, "log10_per_second": {"r²SCAN+rVV10": -3.0, "CCSD(T) on a cluster": -3.6, "HSE06-D3(BJ)": -2.7, "rev-vdW-DF2": -2.8, "RPBE": -5.8, "ωB97M-V": -3.3}, "spread_in_decades": 0.9}]}]}, "states": {"about": "All of these are r²SCAN+rVV10's, unless a key names another method. An atom's number is its place in the cell, and a bonded neighbour is any atom within about 1.3 times the sum of the covalent radii, which at a saddle can be a mere contact. Energies count from the surface before the step, with any arriving gas far away. An imaginary wavenumber is from DFT's curvature along a direction that the optimiser's model gave, so its size is a lower limit. Stiff vibrations are the harmonic ones above 1300 cm⁻¹, of the atoms around the reacting bonds alone. Bader's charges are left out where their basins were doubtful, and on a slab with covalent bonds between like atoms, where their signs can mislead. Löwdin's are on another scale, and are too positive by the electrons that their orbitals miss, as their mean shows. A slab's gap and edges are those of the whole thin slab at its k-points, surface states and underside included, so they aren't the material's own. Those points omit Γ, so they can overstate even the slab's gap, and serve only to compare states. Where a molecule has no bound empty level, its LUMO is a state of its box. The dipole is the whole cell's, and is positive where its positive end is on top.", "in_order": [{"state": "the surface before the step", "is": "a minimum", "lengths_Å": {"Si11–Cl159": 2.06}, "bonded_neighbours_Å": {"Si11": "Cl159 2.06, Si27 2.34, Si23 2.34, Si12 2.41", "Cl159": "Si11 2.06"}, "loewdin_charges_e": {"Si11": 0.37, "Cl159": -0.19, "mean of all atoms": 0.04}, "gap_eV": {"r²SCAN+rVV10": 1.74, "HSE06-D3(BJ)": 2.22}, "band_edges_from_the_vacuum_eV": {"r²SCAN+rVV10": {"highest_filled": -6.27, "lowest_empty": -4.53}, "HSE06-D3(BJ)": {"highest_filled": -6.62, "lowest_empty": -4.4}}, "dipole_e_Å": -1.13}, {"state": "the arriving gas", "is": "a molecule of SiH₄", "lengths_Å": {"H162–Si161": 1.48}, "stiff_vibrations_per_cm": [2237, 2242, 2243, 2244], "bonded_neighbours_Å": {"Si161": "H164 1.48, H163 1.48, H162 1.48, H165 1.48", "H162": "Si161 1.48"}, "loewdin_charges_e": {"Si161": 0.56, "H162": -0.08, "mean of all atoms": 0.05}, "homo_lumo_gap_eV": {"r²SCAN+rVV10": 8.81, "HSE06-D3(BJ)": 9.0}}, {"state": "the path's start", "is": "a minimum", "energy_eV": -0.13, "lengths_Å": {"H162–Si11": 5.02, "Si161–Cl159": 3.75, "H162–Si161": 1.48, "Si11–Cl159": 2.06}, "stiff_vibrations_per_cm": [2233, 2237, 2239, 2245], "bonded_neighbours_Å": {"Si11": "Cl159 2.06, Si23 2.34, Si27 2.34, Si12 2.41", "Cl159": "Si11 2.06", "Si161": "H162 1.48, H163 1.48, H165 1.48, H164 1.48", "H162": "Si161 1.48"}, "loewdin_charges_e": {"Si11": 0.37, "Cl159": -0.19, "Si161": 0.54, "H162": -0.08, "mean of all atoms": 0.04}, "gap_eV": {"r²SCAN+rVV10": 1.74, "HSE06-D3(BJ)": 2.22}, "dipole_e_Å": -1.15}, {"state": "the saddle", "is": "a saddle", "energy_eV": 1.49, "lengths_Å": {"H162–Si11": 1.62, "Si161–Cl159": 2.42, "H162–Si161": 1.72, "Si11–Cl159": 2.4}, "angles_deg": {"Si161–H162–Si11": 134, "Cl159–Si11–H162": 74, "H162–Si161–Cl159": 72, "Si11–Cl159–Si161": 79}, "imaginary_wavenumber_per_cm": 320, "stiff_vibrations_per_cm": [1651, 2189, 2230, 2285], "bonded_neighbours_Å": {"Si11": "H162 1.62, Si23 2.33, Si27 2.35, Si12 2.43, Cl159 2.40", "Cl159": "Si11 2.40, Si161 2.42", "Si161": "H163 1.47, H164 1.48, H165 1.49, H162 1.72, Cl159 2.42", "H162": "Si11 1.62, Si161 1.72"}, "loewdin_charges_e": {"Si11": 0.34, "Cl159": -0.28, "Si161": 0.72, "H162": -0.12, "mean of all atoms": 0.04}, "gap_eV": {"r²SCAN+rVV10": 1.73, "HSE06-D3(BJ)": 2.2}, "dipole_e_Å": -0.91}, {"state": "the path's end", "is": "a minimum", "energy_eV": 0.17, "lengths_Å": {"H162–Si11": 1.48, "Si161–Cl159": 2.07, "H162–Si161": 2.83, "Si11–Cl159": 3.4}, "stiff_vibrations_per_cm": [2219, 2250, 2266, 2270], "bonded_neighbours_Å": {"Si11": "H162 1.48, Si27 2.33, Si23 2.34, Si12 2.38", "Cl159": "Si161 2.07", "Si161": "H163 1.48, H164 1.48, H165 1.48, Cl159 2.07", "H162": "Si11 1.48"}, "loewdin_charges_e": {"Si11": 0.17, "Cl159": -0.25, "Si161": 0.76, "H162": -0.05, "mean of all atoms": 0.04}, "gap_eV": {"r²SCAN+rVV10": 1.77, "HSE06-D3(BJ)": 2.25}, "dipole_e_Å": -0.83}, {"state": "the surface after the step", "is": "a minimum", "lengths_Å": {"H162–Si11": 1.49}, "stiff_vibrations_per_cm": [2194], "bonded_neighbours_Å": {"Si11": "H162 1.49, Si27 2.34, Si23 2.34, Si12 2.40", "H162": "Si11 1.49"}, "loewdin_charges_e": {"Si11": 0.16, "H162": -0.01, "mean of all atoms": 0.04}, "gap_eV": {"r²SCAN+rVV10": 1.76, "HSE06-D3(BJ)": 2.24}, "band_edges_from_the_vacuum_eV": {"r²SCAN+rVV10": {"highest_filled": -6.24, "lowest_empty": -4.49}, "HSE06-D3(BJ)": {"highest_filled": -6.59, "lowest_empty": -4.35}}, "dipole_e_Å": -1.08}, {"state": "the leaving gas", "is": "a molecule of SiH₃Cl", "lengths_Å": {"Si161–Cl159": 2.05}, "stiff_vibrations_per_cm": [2247, 2256, 2257], "bonded_neighbours_Å": {"Cl159": "Si161 2.05", "Si161": "H164 1.48, H165 1.48, H163 1.48, Cl159 2.05"}, "loewdin_charges_e": {"Cl159": -0.26, "Si161": 0.8, "mean of all atoms": 0.06}, "homo_lumo_gap_eV": {"r²SCAN+rVV10": 7.31, "HSE06-D3(BJ)": 7.87}}]}, "structures": {"about": "Positions in Å of the reacting groups and the atoms that hold them, with the vacuum along +z. The slab is periodic in its plane, so two bonded atoms may be printed a cell apart. The minima and saddles are r²SCAN+rVV10's.", "the path's start": "Si11 8.26 7.57 15.08; Si12 10.67 7.57 15.09; Si23 7.65 5.68 13.85; Si27 7.65 9.47 13.85; Cl159 7.55 7.57 17.01; Si161 9.05 6.35 20.23; H162 9.86 5.47 19.35; H163 9.40 7.76 19.96; H164 7.61 6.13 19.97; H165 9.34 6.04 21.64", "the saddle": "Si11 8.24 7.54 15.10; Si12 10.67 7.59 15.04; Si23 7.68 5.68 13.82; Si27 7.69 9.45 13.84; Cl159 6.11 7.70 16.19; Si161 7.55 7.22 18.08; H162 8.51 7.15 16.65; H163 7.85 8.62 18.41; H164 6.31 6.71 18.71; H165 8.62 6.31 18.56", "the path's end": "Si11 8.33 7.61 15.09; Si12 10.71 7.58 15.05; Si23 7.67 5.68 13.94; Si27 7.67 9.46 13.83; Cl159 5.77 6.01 16.66; Si161 6.20 6.78 18.53; H162 7.96 7.74 16.52; H163 6.16 8.25 18.44; H164 5.18 6.26 19.46; H165 7.55 6.30 18.89"}, "notes_on_the_results": {"doubts": ["The products apart lie below the path's end, so the surface or the molecule has rearranged, and the desorption energy is no plain binding energy."]}, "run_times": ["relaxations with the learned potential PET-MAD and D3(BJ) (160 atoms): 39 s on 8 vCPUs (AMD EPYC).", "search for the step's paths with the learned potential PET-MAD and D3(BJ) (165 atoms): 3,821 s on 16 vCPUs (AMD EPYC).", "r²SCAN+rVV10 relaxation in our DFT code, with the learned potential PET-MAD choosing the steps, 3 runs (160 to 165 atoms): 51 to 74 s each on 16 vCPUs (AMD EPYC).", "r²SCAN+rVV10 single point in our DFT code, with a search for lower electronic states, 6 runs (160 to 165 atoms): 103 to 200 s each on 16 vCPUs (AMD EPYC).", "r²SCAN+rVV10 relaxation of a molecule in our DFT code, with the learned potential PET-MAD choosing the steps, 2 runs (5 atoms): 19 to 26 s each on 8 vCPUs (AMD EPYC).", "r²SCAN+rVV10 single point of a molecule in our DFT code, with a search for lower electronic states, 2 runs (5 atoms): 17 to 20 s each on 8 vCPUs (AMD EPYC).", "r²SCAN+rVV10 search for saddles and their ends in our DFT code, with the learned potential PET-MAD choosing the steps (165 atoms): 1,486 s on 16 vCPUs (AMD EPYC).", "rev-vdW-DF2 single point of a molecule in our DFT code, with a search for lower electronic states, 2 runs (5 atoms): 10 to 12 s each on 8 vCPUs (AMD EPYC).", "RPBE single point of a molecule in our DFT code, with a search for lower electronic states, 2 runs (5 atoms): 6 to 14 s each on 8 vCPUs (AMD EPYC, Intel Xeon).", "HSE06-D3(BJ) single point of a molecule in our DFT code, with a search for lower electronic states, 2 runs (5 atoms): 14 to 15 s each on 8 vCPUs (AMD EPYC).", "ωB97M-V single point of a molecule in our DFT code, with a search for lower electronic states, 2 runs (5 atoms): 37 to 38 s each on 8 vCPUs (AMD EPYC).", "rev-vdW-DF2 single point in our DFT code, with a search for lower electronic states (160 atoms): 62 s on 16 vCPUs (AMD EPYC).", "RPBE single point in our DFT code, with a search for lower electronic states (160 atoms): 49 s on 16 vCPUs (AMD EPYC).", "HSE06-D3(BJ) single point in our DFT code, with a search for lower electronic states (160 atoms): 24 s on one H100.", "ωB97M-V single point in our DFT code, with a search for lower electronic states (160 atoms): 77 s on one H200.", "rev-vdW-DF2 single points on 4 structures in our DFT code, with a search for lower electronic states (165 atoms): 274 s on 16 vCPUs (AMD EPYC).", "RPBE single points on 4 structures in our DFT code, with a search for lower electronic states (165 atoms): 324 s on 16 vCPUs (Intel Xeon).", "HSE06-D3(BJ) single points on 4 structures in our DFT code, with a search for lower electronic states (165 atoms): 82 s on one H200.", "ωB97M-V single points on 4 structures in our DFT code, with a search for lower electronic states (165 atoms): 301 s on one H200.", "r²SCAN+rVV10 force constants by finite differences in our DFT code, 5 runs (160 to 165 atoms): 439 to 1,573 s each on 16 vCPUs (AMD EPYC).", "r²SCAN+rVV10 force constants by finite differences in our DFT code, 2 runs (5 atoms): 48 to 70 s each on 8 vCPUs (AMD EPYC).", "single points of a molecule or a capped cluster in HSE06-D3(BJ), ωB97M-V, r²SCAN+rVV10, in a triple-zeta basis, in our DFT code, 7 runs (5 to 19 atoms): 3 to 14 s each on 8 vCPUs (AMD EPYC).", "CCSD(T) of a molecule or a capped cluster in a triple-zeta basis, with MP2 in a quadruple-zeta one, in our DFT code, 4 runs (5 to 14 atoms): 4 to 60 s each on 8 vCPUs (AMD EPYC, Intel Xeon).", "CCSD(T) of a molecule or a capped cluster in a triple-zeta basis, with MP2 in a quadruple-zeta one, in our DFT code, 3 runs (19 atoms): 66 to 80 s each on 16 vCPUs (AMD EPYC)."]}